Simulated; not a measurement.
{"material": "amorphous Er₀.₅Sc₀.₅O₀.₉₁N₀.₃₉ on GaAs", "family": "amorphous insulators on silicon, germanium and other cubic channels", "design": {"channel": "GaAs", "host": "Sc", "guest": "Er", "share": 0.5, "nitrogen": 0.3}, "what": "one periodic stack of partly crystallised Er₀.₅Sc₀.₅O₀.₉₁N₀.₃₉ and GaAs(001), with two interfaces", "formula": "Er29Ga48Sc29As40N26O60", "method": "A stack is periodic, with two abrupt interfaces on GaAs(001), and has no native oxide, interlayer, hydrogen or fixed charge. Both of the channel's faces end in Ga. The insulator has just enough extra anions to take the electrons of the faces' cut bonds. The insulator was melted and quenched between the faces by the learned potential PET-MAD, with every mass set to 25 u, under restraints that keep the channel whole, its back bonds free of anions, the anions apart and the film unpolarised. Then r²SCAN relaxed it for up to about eight steps at one k-point, with the channel's inner planes held, and lined up the two sides by the potentials at their atoms. The insulator's edges are medians over 6 cells of the glass alone, which PET-MAD quenched and r²SCAN relaxed. They are from PBE0 with 1/ε∞ of exact exchange, in one snapshot of PET-MAD's zero-point and 300 K vibrations. The channel's edges are HSE06's at r²SCAN's lattice, with the valence edge raised as spin–orbit coupling raises r²SCAN's. The code is our DFT code, but for the channel's lattice and spin–orbit shift and the glass's ε∞, which are VASP's.", "check_against_measurements": {"summary": "This method failed its check, against internal photoemission from one group on 12 channels and photoemission from seven groups on silicon. Between channels, a change in the insulator's conduction edge over the channel's valence edge was 0.68 eV off (root mean square), where 0.5 was allowed and predicting no change gives 0.70. A change of insulator was 0.69 eV off for electrons, against 0.64, and 0.87 for holes, against 0.92. Without silica, both were about twice as far off as predicting no change. Against internal photoemission, the conduction edges of insulators other than silica lay 0.5 eV too low on silicon, on average, and 0.5 eV too high on germanium. Barriers for holes were 0.7 eV too high on average, and Al₂O₃'s and HfO₂'s on silicon 0.9 to 2.3 eV too high. Nine of the alloy channels weren't compared, SiGe among them. The channel's gap, which the barrier for electrons subtracts, is unchecked, as are the density, the permittivity and the bonds.", "properties": {}}, "known_limit": "Where our DFT code holds a lanthanide's 4f shell in the core, it uses pslibrary's PAW files with an added f projector. That projector was set by agreement with VASP, so a repeat in VASP isn't wholly independent.", "caveats": ["The potential feels no long-range field, and it sets where the ions near the interface end up, and so the interface's dipole. Melting eight pairs again in r²SCAN moved their mean barriers by up to 0.7 eV, and the standard errors leave that out.", "A stack has a gap if r²SCAN gives it over 0.3 eV at its one k-point. The others are averaged in, and the mean is unsound if they are the majority.", "The learned potential treated Er as Y. DFT has Er with its 4f shell in the core, so the edges leave out any 4f levels.", "By our own rule, a cell is partly crystallised if its cations' strongest Bragg peak is over half a perfect crystal's. Glassy ones have 0.15 to 0.4 of it, and some lie between.", "The hybrid's gaps of these glasses can miss those of real films by about 2 eV either way. Silica's is 9.9 eV against a measured 8.9 (Afanas'ev and Stesmans, 2000)."], "this_stack": {"electron_barrier_ev": 1.312, "hole_barrier_ev": 1.2, "r2scan_gap_at_one_k_point_ev": 1.616}, "mean_of_all_stacks": {"electron_barrier_ev": 1.32, "hole_barrier_ev": 1.184, "percent_with_a_gap": 80.0}, "partly_crystallised": true, "strongest_bragg_peak_of_the_cations": 0.552, "mean_atom_of_the_channel_faces": {"bonds_to_insulator_anions": 1.812, "bonds_to_insulator_cations": 0.125, "bonds_along_the_face": 0.0, "share_with_under_four_bonds": 0.188}, "largest_force_left_ev_angstrom": 0.14, "quench_ps": 13.8, "structure_from_learned_potential": {"lattice_angstrom": [[11.336, 0.0, 0.0], [0.0, 11.336, 0.0], [0.0, 0.0, 32.447]], "sites_fractional": [["Ga", 0.981, 0.969, 0.4448], ["Ga", 0.2476, 0.3006, 0.4518], ["Ga", 0.0358, 0.5359, 0.4372], ["Ga", 0.2239, 0.7208, 0.4289], ["Ga", 0.5074, 0.0311, 0.4335], ["Ga", 0.7428, 0.2108, 0.4342], ["Ga", 0.4831, 0.4631, 0.4421], ["Ga", 0.7385, 0.7951, 0.4439], ["As", 0.1325, 0.3875, 0.3947], ["As", 0.3578, 0.1427, 0.3972], ["As", 0.1237, 0.8777, 0.3936], ["As", 0.3896, 0.6228, 0.3972], ["As", 0.6334, 0.3713, 0.3952], ["As", 0.8915, 0.1151, 0.3935], ["As", 0.6202, 0.8887, 0.3914], ["As", 0.8691, 0.6392, 0.3979], ["Ga", 0.0061, 0.255, 0.3506], ["Ga", 0.2544, 0.0067, 0.3506], ["Ga", 0.9984, 0.7517, 0.3496], ["Ga", 0.2574, 0.5041, 0.3496], ["Ga", 0.4971, 0.2494, 0.3512], ["Ga", 0.7549, 0.0025, 0.3487], ["Ga", 0.504, 0.7534, 0.3498], ["Ga", 0.7537, 0.5042, 0.3509], ["As", 0.125, 0.125, 0.3057], ["As", 0.375, 0.375, 0.3057], ["As", 0.125, 0.625, 0.3057], ["As", 0.375, 0.875, 0.3057], ["As", 0.625, 0.125, 0.3057], ["As", 0.875, 0.375, 0.3057], ["As", 0.625, 0.625, 0.3057], ["As", 0.875, 0.875, 0.3057], ["Ga", 0.0, 0.0, 0.262], ["Ga", 0.25, 0.25, 0.262], ["Ga", 0.0, 0.5, 0.262], ["Ga", 0.25, 0.75, 0.262], ["Ga", 0.5, 0.0, 0.262], ["Ga", 0.75, 0.25, 0.262], ["Ga", 0.5, 0.5, 0.262], ["Ga", 0.75, 0.75, 0.262], ["As", 0.125, 0.375, 0.2184], ["As", 0.375, 0.125, 0.2184], ["As", 0.125, 0.875, 0.2184], ["As", 0.375, 0.625, 0.2184], ["As", 0.625, 0.375, 0.2184], ["As", 0.875, 0.125, 0.2184], ["As", 0.625, 0.875, 0.2184], ["As", 0.875, 0.625, 0.2184], ["Ga", 0.0, 0.25, 0.1747], ["Ga", 0.25, 0.0, 0.1747], ["Ga", 0.0, 0.75, 0.1747], ["Ga", 0.25, 0.5, 0.1747], ["Ga", 0.5, 0.25, 0.1747], ["Ga", 0.75, 0.0, 0.1747], ["Ga", 0.5, 0.75, 0.1747], ["Ga", 0.75, 0.5, 0.1747], ["As", 0.125, 0.125, 0.131], ["As", 0.375, 0.375, 0.131], ["As", 0.125, 0.625, 0.131], ["As", 0.375, 0.875, 0.131], ["As", 0.625, 0.125, 0.131], ["As", 0.875, 0.375, 0.131], ["As", 0.625, 0.625, 0.131], ["As", 0.875, 0.875, 0.131], ["Ga", 0.0017, 0.9992, 0.0885], ["Ga", 0.2479, 0.2499, 0.0877], ["Ga", 0.0007, 0.504, 0.0856], ["Ga", 0.258, 0.7383, 0.0844], ["Ga", 0.507, 0.9897, 0.0879], ["Ga", 0.7477, 0.2545, 0.089], ["Ga", 0.4957, 0.5047, 0.0852], ["Ga", 0.7486, 0.7532, 0.0852], ["As", 0.125, 0.376, 0.0412], ["As", 0.3845, 0.1236, 0.0484], ["As", 0.1249, 0.8716, 0.0429], ["As", 0.3744, 0.6138, 0.0335], ["As", 0.6298, 0.3823, 0.0457], ["As", 0.8799, 0.1341, 0.0467], ["As", 0.6249, 0.8707, 0.0389], ["As", 0.8707, 0.6246, 0.0373], ["Ga", 0.9642, 0.2842, 0.0018], ["Ga", 0.256, 0.0061, 0.0072], ["Ga", 0.9905, 0.7617, 0.9974], ["Ga", 0.2777, 0.4361, 0.9903], ["Ga", 0.5179, 0.2432, 0.0042], ["Ga", 0.7353, 0.0389, 0.006], ["Ga", 0.5224, 0.717, 0.9863], ["Ga", 0.732, 0.5034, 0.9922], ["O", 0.6632, 0.845, 0.7897], ["Er", 0.064, 0.7241, 0.6247], ["Sc", 0.5034, 0.4408, 0.931], ["Sc", 0.4998, 0.8087, 0.4992], ["O", 0.2295, 0.3011, 0.6125], ["O", 0.1856, 0.1019, 0.7928], ["Sc", 0.5543, 0.2481, 0.8604], ["Er", 0.0706, 0.4579, 0.8135], ["Er", 0.7749, 0.5451, 0.4779], ["O", 0.1342, 0.3567, 0.8687], ["O", 0.9299, 0.3478, 0.5599], ["O", 0.1985, 0.8302, 0.879], ["O", 0.615, 0.9176, 0.5315], ["Sc", 0.8264, 0.2126, 0.6808], ["Er", 0.744, 0.7688, 0.5468], ["Sc", 0.5607, 0.2945, 0.6086], ["Er", 0.3643, 0.5551, 0.6506], ["O", 0.8784, 0.2959, 0.8866], ["N", 0.4688, 0.1465, 0.815], ["Er", 0.2612, 0.0438, 0.4984], ["Sc", 0.0292, 0.3842, 0.9157], ["O", 0.7292, 0.5921, 0.6598], ["Er", 0.8313, 0.6721, 0.7109], ["N", 0.3961, 0.6919, 0.5381], ["O", 0.8922, 0.4886, 0.7214], ["O", 0.8435, 0.3719, 0.9716], ["N", 0.1293, 0.6499, 0.4693], ["O", 0.4525, 0.0622, 0.9034], ["Sc", 0.0657, 0.375, 0.6032], ["Er", 0.5518, 0.711, 0.893], ["N", 0.1904, 0.1318, 0.7051], ["Sc", 0.5708, 0.5174, 0.7961], ["Sc", 0.6326, 0.7489, 0.6434], ["Er", 0.5694, 0.231, 0.7624], ["N", 0.2045, 0.8418, 0.7861], ["Sc", 0.0852, 0.7442, 0.7534], ["Er", 0.5836, 0.9828, 0.8314], ["N", 0.502, 0.8698, 0.6177], ["N", 0.4012, 0.3291, 0.9711], ["O", 0.9866, 0.7824, 0.9421], ["N", 0.0933, 0.7689, 0.5545], ["O", 0.9004, 0.0394, 0.5552], ["O", 0.6607, 0.6052, 0.8486], ["O", 0.0833, 0.9524, 0.4917], ["Er", 0.5404, 0.7589, 0.7416], ["N", 0.0239, 0.9318, 0.6284], ["O", 0.2772, 0.9642, 0.5615], ["Er", 0.1083, 0.962, 0.8328], ["O", 0.177, 0.4761, 0.5545], ["O", 0.4459, 0.9069, 0.721], ["O", 0.2529, 0.3922, 0.7975], ["Sc", 0.2968, 0.7426, 0.8275], ["Sc", 0.7536, 0.2379, 0.9309], ["Er", 0.5428, 0.0106, 0.6715], ["Er", 0.8578, 0.1602, 0.8339], ["N", 0.6166, 0.586, 0.959], ["N", 0.2438, 0.0296, 0.9529], ["Sc", 0.8671, 0.8894, 0.9065], ["O", 0.6801, 0.5995, 0.7546], ["Sc", 0.3411, 0.9132, 0.9099], ["Er", 0.4905, 0.0402, 0.5722], ["N", 0.9673, 0.2404, 0.6399], ["Sc", 0.2753, 0.4704, 0.8849], ["N", 0.6442, 0.7073, 0.4831], ["Er", 0.2843, 0.228, 0.8312], ["N", 0.9592, 0.2889, 0.7862], ["O", 0.257, 0.6983, 0.6256], ["O", 0.9627, 0.0258, 0.8844], ["O", 0.9433, 0.445, 0.472], ["O", 0.264, 0.462, 0.696], ["O", 0.961, 0.5372, 0.8946], ["Sc", 0.9843, 0.3009, 0.5024], ["O", 0.7262, 0.342, 0.6282], ["O", 0.0368, 0.2316, 0.9531], ["N", 0.4696, 0.1513, 0.6276], ["O", 0.876, 0.5271, 0.8119], ["O", 0.6968, 0.8644, 0.8829], ["O", 0.7215, 0.3062, 0.7231], ["Er", 0.5467, 0.2681, 0.504], ["O", 0.605, 0.4585, 0.4901], ["N", 0.3801, 0.3772, 0.4752], ["O", 0.8762, 0.6573, 0.5184], ["O", 0.713, 0.0909, 0.7909], ["Er", 0.3358, 0.2476, 0.67], ["O", 0.2061, 0.1099, 0.8795], ["O", 0.191, 0.4679, 0.9409], ["O", 0.4216, 0.5662, 0.898], ["Sc", 0.2107, 0.6309, 0.5319], ["O", 0.4108, 0.9381, 0.4703], ["Sc", 0.8395, 0.9367, 0.6496], ["O", 0.1843, 0.6028, 0.8525], ["Er", 0.2919, 0.3221, 0.547], ["O", 0.4372, 0.8375, 0.8546], ["Er", 0.7865, 0.465, 0.8696], ["Er", 0.8144, 0.5051, 0.6083], ["Er", 0.6154, 0.4633, 0.6963], ["Er", 0.0652, 0.5003, 0.6966], ["O", 0.4568, 0.1467, 0.7161], ["Er", 0.8343, 0.1953, 0.589], ["Sc", 0.066, 0.9515, 0.5674], ["O", 0.8332, 0.219, 0.4851], ["Sc", 0.0606, 0.0916, 0.663], ["Sc", 0.3264, 0.4936, 0.7569], ["N", 0.8554, 0.8857, 0.4729], ["N", 0.3978, 0.3195, 0.8838], ["Sc", 0.0441, 0.1464, 0.7548], ["O", 0.7402, 0.0863, 0.644], ["N", 0.6203, 0.125, 0.4611], ["O", 0.0303, 0.6989, 0.6946], ["N", 0.4765, 0.8278, 0.9444], ["Er", 0.3142, 0.0293, 0.7467], ["O", 0.4002, 0.1602, 0.5273], ["O", 0.9413, 0.7829, 0.8586], ["Sc", 0.3479, 0.1888, 0.9264], ["O", 0.6469, 0.3589, 0.9077], ["Sc", 0.3475, 0.8112, 0.5894], ["O", 0.4797, 0.394, 0.5619], ["O", 0.6701, 0.3581, 0.8176], ["N", 0.9196, 0.0704, 0.7067], ["O", 0.1341, 0.5764, 0.7602], ["N", 0.6362, 0.15, 0.9753], ["O", 0.9068, 0.7789, 0.7641], ["Sc", 0.0608, 0.6928, 0.8897], ["Er", 0.7559, 0.0437, 0.5073], ["N", 0.493, 0.418, 0.7519], ["O", 0.5044, 0.644, 0.6832], ["Sc", 0.5274, 0.5527, 0.5377], ["Sc", 0.0911, 0.086, 0.924], ["O", 0.6456, 0.1792, 0.5572], ["O", 0.4801, 0.3985, 0.6523], ["O", 0.6862, 0.1255, 0.8808], ["O", 0.956, 0.0289, 0.7954], ["Sc", 0.0057, 0.77, 0.4994], ["Er", 0.8127, 0.9589, 0.7534], ["Sc", 0.8264, 0.3974, 0.7681], ["N", 0.7116, 0.8472, 0.6931], ["Er", 0.7963, 0.7174, 0.8172], ["O", 0.666, 0.6019, 0.5711], ["O", 0.4219, 0.6369, 0.7878], ["N", 0.1606, 0.232, 0.4966], ["Er", 0.607, 0.985, 0.9333], ["N", 0.0037, 0.5265, 0.6302], ["O", 0.7895, 0.7984, 0.6118], ["O", 0.7985, 0.973, 0.956]]}, "structure_after_r2scan": {"lattice_angstrom": [[11.336, 0.0, 0.0], [0.0, 11.336, 0.0], [0.0, 0.0, 32.447]], "sites_fractional": [["Ga", 0.9768, 0.973, 0.4478], ["Ga", 0.2469, 0.2947, 0.4522], ["Ga", 0.0287, 0.5352, 0.4382], ["Ga", 0.2196, 0.7179, 0.4301], ["Ga", 0.5032, 0.0323, 0.4341], ["Ga", 0.7407, 0.209, 0.4362], ["Ga", 0.4832, 0.4585, 0.4427], ["Ga", 0.7351, 0.7951, 0.445], ["As", 0.1296, 0.3877, 0.3958], ["As", 0.3559, 0.1438, 0.3968], ["As", 0.1212, 0.8784, 0.3954], ["As", 0.3876, 0.6207, 0.3983], ["As", 0.6339, 0.3705, 0.3957], ["As", 0.889, 0.1151, 0.3944], ["As", 0.6177, 0.8894, 0.3921], ["As", 0.8671, 0.6416, 0.3979], ["Ga", 0.0053, 0.2547, 0.3515], ["Ga", 0.2529, 0.0051, 0.3512], ["Ga", 0.999, 0.7527, 0.3502], ["Ga", 0.2556, 0.5028, 0.3504], ["Ga", 0.4973, 0.2494, 0.3514], ["Ga", 0.7542, 0.0018, 0.3494], ["Ga", 0.5023, 0.7523, 0.3506], ["Ga", 0.7536, 0.5044, 0.3516], ["As", 0.125, 0.125, 0.3057], ["As", 0.375, 0.375, 0.3057], ["As", 0.125, 0.625, 0.3057], ["As", 0.375, 0.875, 0.3057], ["As", 0.625, 0.125, 0.3057], ["As", 0.875, 0.375, 0.3057], ["As", 0.625, 0.625, 0.3057], ["As", 0.875, 0.875, 0.3057], ["Ga", 0.0, 0.0, 0.262], ["Ga", 0.25, 0.25, 0.262], ["Ga", 0.0, 0.5, 0.262], ["Ga", 0.25, 0.75, 0.262], ["Ga", 0.5, 0.0, 0.262], ["Ga", 0.75, 0.25, 0.262], ["Ga", 0.5, 0.5, 0.262], ["Ga", 0.75, 0.75, 0.262], ["As", 0.125, 0.375, 0.2184], ["As", 0.375, 0.125, 0.2184], ["As", 0.125, 0.875, 0.2184], ["As", 0.375, 0.625, 0.2184], ["As", 0.625, 0.375, 0.2184], ["As", 0.875, 0.125, 0.2184], ["As", 0.625, 0.875, 0.2184], ["As", 0.875, 0.625, 0.2184], ["Ga", 0.0, 0.25, 0.1747], ["Ga", 0.25, 0.0, 0.1747], ["Ga", 0.0, 0.75, 0.1747], ["Ga", 0.25, 0.5, 0.1747], ["Ga", 0.5, 0.25, 0.1747], ["Ga", 0.75, 0.0, 0.1747], ["Ga", 0.5, 0.75, 0.1747], ["Ga", 0.75, 0.5, 0.1747], ["As", 0.125, 0.125, 0.131], ["As", 0.375, 0.375, 0.131], ["As", 0.125, 0.625, 0.131], ["As", 0.375, 0.875, 0.131], ["As", 0.625, 0.125, 0.131], ["As", 0.875, 0.375, 0.131], ["As", 0.625, 0.625, 0.131], ["As", 0.875, 0.875, 0.131], ["Ga", 0.0013, 0.9996, 0.0875], ["Ga", 0.2474, 0.2499, 0.087], ["Ga", 0.0014, 0.5041, 0.0847], ["Ga", 0.2573, 0.7383, 0.0834], ["Ga", 0.5061, 0.9901, 0.0872], ["Ga", 0.7481, 0.2542, 0.0883], ["Ga", 0.4955, 0.5048, 0.0844], ["Ga", 0.7486, 0.7535, 0.0846], ["As", 0.1244, 0.3752, 0.0397], ["As", 0.3852, 0.1255, 0.0472], ["As", 0.1241, 0.8729, 0.0412], ["As", 0.3749, 0.6146, 0.0324], ["As", 0.629, 0.3812, 0.0449], ["As", 0.8785, 0.1337, 0.0452], ["As", 0.6242, 0.8711, 0.0381], ["As", 0.8694, 0.6242, 0.0363], ["Ga", 0.9607, 0.2852, 0.9999], ["Ga", 0.2564, 0.0076, 0.0056], ["Ga", 0.9864, 0.7644, 0.9957], ["Ga", 0.2783, 0.4354, 0.9888], ["Ga", 0.5174, 0.2436, 0.002], ["Ga", 0.733, 0.039, 0.0039], ["Ga", 0.5244, 0.7206, 0.9846], ["Ga", 0.7292, 0.5035, 0.9912], ["O", 0.6607, 0.8465, 0.7885], ["Er", 0.0635, 0.7221, 0.6243], ["Sc", 0.5018, 0.4444, 0.9285], ["Sc", 0.4926, 0.8074, 0.4987], ["O", 0.2291, 0.3059, 0.6122], ["O", 0.1863, 0.1053, 0.7919], ["Sc", 0.5538, 0.251, 0.858], ["Er", 0.0692, 0.4603, 0.811], ["Er", 0.7676, 0.5456, 0.4775], ["O", 0.1341, 0.3623, 0.8656], ["O", 0.9287, 0.339, 0.5598], ["O", 0.1953, 0.8372, 0.8769], ["O", 0.6083, 0.915, 0.5315], ["Sc", 0.8225, 0.2112, 0.6805], ["Er", 0.7345, 0.7651, 0.5469], ["Sc", 0.5557, 0.2927, 0.6086], ["Er", 0.3624, 0.5515, 0.6504], ["O", 0.8761, 0.2979, 0.8839], ["N", 0.4662, 0.1502, 0.8131], ["Er", 0.2608, 0.0405, 0.5007], ["Sc", 0.0279, 0.3846, 0.9131], ["O", 0.726, 0.5899, 0.6606], ["Er", 0.8284, 0.671, 0.7105], ["N", 0.3936, 0.6883, 0.5377], ["O", 0.8951, 0.4928, 0.722], ["O", 0.8397, 0.3729, 0.9702], ["N", 0.124, 0.6477, 0.4703], ["O", 0.4514, 0.0657, 0.9021], ["Sc", 0.0605, 0.3724, 0.6033], ["Er", 0.5487, 0.7161, 0.8904], ["N", 0.1909, 0.1301, 0.7037], ["Sc", 0.568, 0.5228, 0.7954], ["Sc", 0.6283, 0.7486, 0.6436], ["Er", 0.5659, 0.2351, 0.7607], ["N", 0.1994, 0.8459, 0.7854], ["Sc", 0.0801, 0.7471, 0.7528], ["Er", 0.5842, 0.9853, 0.8293], ["N", 0.4997, 0.8704, 0.619], ["N", 0.4019, 0.3305, 0.9692], ["O", 0.9835, 0.7847, 0.9404], ["N", 0.0798, 0.7665, 0.555], ["O", 0.8834, 0.0339, 0.5579], ["O", 0.6602, 0.6081, 0.848], ["O", 0.0783, 0.9552, 0.4946], ["Er", 0.5417, 0.7638, 0.7404], ["N", 0.0165, 0.9273, 0.6285], ["O", 0.2962, 0.9552, 0.5595], ["Er", 0.1089, 0.9692, 0.831], ["O", 0.1704, 0.4703, 0.5515], ["O", 0.4461, 0.9114, 0.7215], ["O", 0.2448, 0.3904, 0.7933], ["Sc", 0.2926, 0.7472, 0.8264], ["Sc", 0.7528, 0.2413, 0.9289], ["Er", 0.5393, 0.0117, 0.6711], ["Er", 0.8555, 0.1605, 0.8325], ["N", 0.6148, 0.5877, 0.9581], ["N", 0.2433, 0.0337, 0.9512], ["Sc", 0.8631, 0.8912, 0.9039], ["O", 0.6788, 0.6023, 0.7535], ["Sc", 0.3416, 0.9152, 0.9082], ["Er", 0.485, 0.0377, 0.5726], ["N", 0.9633, 0.2343, 0.6391], ["Sc", 0.2729, 0.4762, 0.8833], ["N", 0.6369, 0.7047, 0.4826], ["Er", 0.2816, 0.2347, 0.8292], ["N", 0.9557, 0.289, 0.7856], ["O", 0.2524, 0.688, 0.6221], ["O", 0.9617, 0.0268, 0.8818], ["O", 0.9337, 0.4431, 0.4716], ["O", 0.2603, 0.4674, 0.6952], ["O", 0.9573, 0.5377, 0.8934], ["Sc", 0.9825, 0.2996, 0.5021], ["O", 0.7241, 0.342, 0.6256], ["O", 0.0308, 0.2314, 0.9508], ["N", 0.463, 0.1493, 0.6275], ["O", 0.8745, 0.5296, 0.8109], ["O", 0.6899, 0.8711, 0.8808], ["O", 0.7167, 0.3113, 0.7219], ["Er", 0.5405, 0.2649, 0.5053], ["O", 0.6036, 0.4533, 0.4907], ["N", 0.3797, 0.3711, 0.4751], ["O", 0.8654, 0.6564, 0.5175], ["O", 0.7125, 0.0911, 0.7899], ["Er", 0.3331, 0.2461, 0.6685], ["O", 0.2036, 0.1202, 0.8782], ["O", 0.1907, 0.4645, 0.9393], ["O", 0.4197, 0.573, 0.8961], ["Sc", 0.2037, 0.6295, 0.5338], ["O", 0.4042, 0.9391, 0.4697], ["Sc", 0.8317, 0.9351, 0.6483], ["O", 0.1793, 0.6064, 0.8503], ["Er", 0.2884, 0.3217, 0.5469], ["O", 0.437, 0.8403, 0.8534], ["Er", 0.7855, 0.4661, 0.867], ["Er", 0.808, 0.5068, 0.6095], ["Er", 0.6089, 0.4668, 0.6966], ["Er", 0.0637, 0.5089, 0.6957], ["O", 0.4551, 0.1508, 0.7152], ["Er", 0.8267, 0.197, 0.5891], ["Sc", 0.0425, 0.9476, 0.5671], ["O", 0.8345, 0.2089, 0.4862], ["Sc", 0.0558, 0.0871, 0.6632], ["Sc", 0.3238, 0.4974, 0.7555], ["N", 0.8498, 0.8872, 0.4746], ["N", 0.3962, 0.3255, 0.8812], ["Sc", 0.0427, 0.1476, 0.7546], ["O", 0.7334, 0.0868, 0.6445], ["N", 0.6161, 0.1252, 0.4625], ["O", 0.0264, 0.6999, 0.6936], ["N", 0.477, 0.8318, 0.9428], ["Er", 0.3161, 0.0367, 0.7459], ["O", 0.3962, 0.1587, 0.5279], ["O", 0.9315, 0.7809, 0.8568], ["Sc", 0.3441, 0.1912, 0.9237], ["O", 0.6462, 0.3622, 0.9059], ["Sc", 0.3511, 0.8065, 0.5896], ["O", 0.4736, 0.3911, 0.5618], ["O", 0.6698, 0.3615, 0.8162], ["N", 0.9159, 0.0708, 0.7067], ["O", 0.1304, 0.5803, 0.7594], ["N", 0.6351, 0.1507, 0.9732], ["O", 0.9012, 0.7799, 0.7627], ["Sc", 0.0543, 0.6943, 0.8874], ["Er", 0.7476, 0.0411, 0.509], ["N", 0.4907, 0.42, 0.7519], ["O", 0.4987, 0.6414, 0.6836], ["Sc", 0.5234, 0.5495, 0.5376], ["Sc", 0.0889, 0.0867, 0.922], ["O", 0.6401, 0.1768, 0.5574], ["O", 0.4776, 0.3973, 0.653], ["O", 0.6847, 0.1272, 0.8784], ["O", 0.9545, 0.0301, 0.7946], ["Sc", 0.9969, 0.7655, 0.4994], ["Er", 0.8117, 0.9597, 0.7532], ["Sc", 0.824, 0.3989, 0.7672], ["N", 0.7066, 0.8454, 0.6932], ["Er", 0.7929, 0.7164, 0.8148], ["O", 0.6615, 0.5991, 0.5715], ["O", 0.4209, 0.6405, 0.7863], ["N", 0.1588, 0.2279, 0.497], ["Er", 0.6058, 0.9892, 0.9303], ["N", 0.9986, 0.527, 0.6296], ["O", 0.7792, 0.7983, 0.6107], ["O", 0.7943, 0.9732, 0.9539]]}, "definitions": "The barrier for holes is the channel's valence edge less the insulator's, and that for electrons is the insulator's conduction edge less the channel's. By our own rule, the glass's valence edge passes over one filled level for every 20 anions, which in oxides usually puts it 0.2 to 0.7 eV under the highest, and with nitrogen can put it further. Its conduction edge passes over up to as many empty levels that are spread over fewer than ten atoms.", "run_times": ["r²SCAN and HSE06 on the channel's crystal in our DFT code (8 atoms): 46 s on 16 vCPUs (Intel Xeon).", "melt, quench and vibrations of the glass with PET-MAD, 6 runs (106 atoms): 970 to 2,035 s each on 4 vCPUs (Intel Xeon).", "r²SCAN relaxation of the glass in our DFT code, 6 runs (106 atoms): 357 to 1,225 s each on 16 vCPUs (AMD EPYC, Intel Xeon).", "levels of the glass in our DFT code, once with HSE06 and twice with dielectric-dependent PBE0, 6 runs (106 atoms): 338 to 876 s each on 16 vCPUs (AMD EPYC, Intel Xeon).", "melt and quench of the insulator on the channel with PET-MAD, 10 runs (232 atoms): 722 to 2,014 s each on 16 vCPUs (AMD EPYC, Intel Xeon).", "r²SCAN relaxation of the stack in our DFT code, 10 runs (232 atoms): 380 to 943 s each on 16 vCPUs (AMD EPYC, Intel Xeon)."]}